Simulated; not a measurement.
{"series": "The resistivity of foreign atoms between the sites of Cu3Al", "what_changes": "the foreign element", "about": "These values are gathered from the members' own records, and the series may have further members that aren't given here. A pair of members is compared in the methods that have both. The methods disagree on it if two put it in opposite orders, each by more than any stated margin, and it's otherwise too close to tell if one is within that margin. Signs are counted likewise. A percentage is null where the mean size is within the margin. Agreement between methods doesn't show that they're right.", "quantities": [{"quantity": "the added resistivity in the dilute limit, in µΩ·cm per at.%, as a mean over directions", "methods_and_checks": ["The cold residual resistivity of a lone relaxed defect, by plane-wave PAW DFT, with no spin–orbit coupling. This method passed its lab check on elemental metals. The main method differed from the measured residual resistivities of 67 solutes and vacancies, in 12 elemental metals, by 30% on average, where our limit for passing is 35%. The 6 vacancies were off by a factor of 1.6 on average (5 too high), and the 12 solutes in cobalt by a factor of 1.6 on average (11 too low). The worst was a magnetic solute, too low by a factor of 4.9 in r²SCAN, but within a quarter in three other functionals. The main method differed from 6 less certain values, among them Ru's only two, by a factor of 2.3 on average. We found no measurement for Rh, Ir or a compound."], "members": [{"member": "C", "r²SCAN": 12.0, "PBEsol": 11.8, "RPBE": 11.4, "LAK": 12.1}, {"member": "O", "r²SCAN": 11.3, "PBEsol": 11.1, "RPBE": 10.7, "LAK": 11.4}, {"member": "Cl", "note": "A host atom has moved 0.69 Å from its site, so the name says only how the defect began, and the method is less reliable for it. Its r²SCAN energy of formation is about 0.5 eV lower than in the small cell, and so may not have converged.", "r²SCAN": 15.2, "PBEsol": 15.0, "RPBE": 14.1, "LAK": 15.1}], "agreement": {"margin": 0.1, "all methods": {"on_each_member's_sign": {"agree": 3, "disagree": 0}, "on_each_pair's_order": {"agree": 3, "disagree": 0}}, "PBEsol against r²SCAN": {"on_each_member's_sign": {"agree": 3, "disagree": 0}, "on_each_pair's_order": {"agree": 3, "disagree": 0}, "mean_difference": -0.2, "mean_absolute_difference_as_percent_of_the_mean_size": 1.6, "mean_absolute_difference_in_changes_between_members_as_percent_of_their_mean_size": 0.0}, "RPBE against r²SCAN": {"on_each_member's_sign": {"agree": 3, "disagree": 0}, "on_each_pair's_order": {"agree": 3, "disagree": 0}, "mean_difference": -0.767, "mean_absolute_difference_as_percent_of_the_mean_size": 6.0, "mean_absolute_difference_in_changes_between_members_as_percent_of_their_mean_size": 12.8}, "LAK against r²SCAN": {"on_each_member's_sign": {"agree": 3, "disagree": 0}, "on_each_pair's_order": {"agree": 3, "disagree": 0}, "mean_difference": 0.0333, "mean_absolute_difference_as_percent_of_the_mean_size": 0.8, "mean_absolute_difference_in_changes_between_members_as_percent_of_their_mean_size": 5.1}}}]}